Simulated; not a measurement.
{"formula": "LaIrZnAl", "space_group": "R3m", "property": "optical response and colour of a metal", "method": {"name": "r²SCAN", "program": "dft", "known_error": "In our tests on 21 metals, its reflectance near 633 nm missed the measured one by 4 percentage points in the median, but by 19 to 28 in copper, TiN and AuAl₂, and in an earlier test by 38 in VN."}, "notes": ["The spectrum is that of independent particles, without local fields or spin–orbit coupling. The free electrons' damping isn't calculated, but taken as 0.1 eV. The transitions between bands are smeared by 0.1 eV, and their lifetimes, which would smooth peaks and dips, are left out.", "A reflectance is a flat surface's at normal incidence, and the colour is that of its mirror reflection in daylight. They and ε are means over polarisations. The film is free-standing and has that mean ε, and the sunlight is AM1.5G. The sphere is far smaller than the wavelength, and a value for a range is a mean over photon energy. The dip is the lowest clear local minimum from 390 to 750 nm, and its place is only rough.", "These are the figures of the magnetic order that is given, and can change much with that order. The plasma energy and colour can be far off if the moments are false. r²SCAN misplaces the f levels of La, so the transitions from or to them are unreliable.", "The lowest plasmon is taken as the first energy at which ε₁ rises through zero with an ε₂ under 2, or under 5 if that zero is sharp. The strongest peak of energy loss can lie far higher. Over 8 eV ε₁ often grazes zero, so the plasmon can be many eV wide, and another zero could have counted. Its energy hasn't been tested against measurement."], "caution": "The crystal's structure or ground state is in some doubt; see the notes after the results.", "values": {"unscreened_plasma_energy_of_free_electrons_eV": 4.18, "least_unscreened_plasma_energy_over_polarisations_eV": 2.86, "polarisation_of_plasmon_and_onset": "across c", "lowest_plasmon_eV": 13.06, "interband_onset_eV": null, "reflectance_percent": {"450 nm": 48, "550 nm": 46, "633 nm": 58, "650 nm": 59}, "permittivity_at_633_nm": {"ε1": -6.6, "ε2": 11}, "dip_in_reflectance": {"wavelength_nm": 520, "reflectance_percent": 45}, "interband_ε2": {"0.5 eV": 49, "0.75 eV": 45, "1 eV": 48, "1.25 eV": 33, "1.5 eV": 21, "2 eV": 10, "3 eV": 11, "5 eV": 8.5}, "plasmonic_quality_−ε1/ε2_at_633_nm": 0.6, "colour_CIELAB": {"L*": 75, "a*": 7, "b*": 0, "C*": 7}, "sunlight_absorbed_by_an_opaque_piece_percent": 41, "daylight_through_a_10_nm_film_percent": 38, "width_of_hyperbolic_range_eV": 0.0, "absorption_of_a_small_sphere_in_water_um2_per_um3": {"400 to 700 nm": 20, "700 to 1350 nm": 5.3}, "mean_interband_ε2_from_800_to_2500_nm": 39}, "structure": {"cell": {"a": 4.363, "c": 15.419}, "sites": [["La", "3a", 0, 0, 0], ["Ir", "3a", 0, 0, 0.1941], ["Zn", "3a", 0, 0, 0.8009], ["Al", "3a", 0, 0, 0.5251]], "relaxed_in": "r²SCAN", "starting_structure": "a calculated one from the Alexandria database"}, "ground_state": {"method": "r²SCAN", "program": "dft", "energy_above_hull_meV_per_atom": 68, "magnetic_order": "ferromagnetic", "kind_of_order_is_decided_in_this_method": false}, "notes_on_the_results": {"notes": ["The free electrons' plasma energy is 4.18 eV (4.7 across c and 2.9 along c). The plasmon is given for light polarised across c, where the crystal conducts best. That polarisation's ε₁ first rises through zero at 4.09 eV, but with an ε₂ of 4.4 that is too damped to count as a plasmon. With such a loss a zero counts only if its width is under a fifth of its energy, and this one's width is 0.90 eV. The lowest zero that is sharp, or has little loss, is the plasmon at 13.06 eV.", "Up to 8 eV, the mean ε₂ of the transitions between bands has local peaks of 49 at 0.9 eV, 12 at 2.7 eV and 8.7 at 4.9 eV. For light polarised across c, the ε₂ of the transitions between bands is already over 1 at 0.3 eV, the lowest energy that is looked at, so no onset is given. A clear window, in which it stays under 1 just above the plasmon, is looked for only where the plasmon lies under 5 eV.", "At 633 nm, by axis, ε is −10 + 12i across c and 0.31 + 8.9i along c. Depending on the polarisation, it reflects 67% across c and 39% along c, a contrast of 27 points by the unrounded values.", "Between 0.5 and 5 eV, a small sphere of it in water absorbs with its most prominent peak at 3.88 eV, where its cross-section for each volume is 61 μm² per μm³ and ε is −1.7 + 5.1i for the polarisation that absorbs most. The sphere's plasmon needs ε₁ near −3.5 and a small ε₂.", "From 1.95 eV to 4.09 eV, ε₁ is negative for one polarisation and positive for another, and that is the widest of several such stretches. But to count as hyperbolic it has to be larger in size than ε₂ in both, and no such range is 0.05 eV wide. Within that stretch it comes nearest at 2.14 eV, where ε is −5.1 + 10i across c and 4.1 + 8.5i along c.", "The remaining notes are on the crystal's structure and ground state.", "The magnetic order is undecided, since the lowest states are too close to rank with confidence. DFT often gives a metal weak moments that the real one lacks, so this one's may not be real."]}, "run_times": {"this_property": ["r²SCAN single point with independent-particle optics (4 atoms, 2,560 k-points, 64 bands, k·p interpolation between the k-points, spin-polarised): 74 s on 16 vCPUs (Intel Xeon)."]}}